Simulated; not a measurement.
{"formula": "SrPtGa4", "space_group": "Cmcm", "property": "Bader charges", "method": {"name": "r²SCAN, with Bader's analysis of the density", "program": "our DFT code", "known_error": "In our tests on over 100 crystals, our DFT code's and VASP's mean charges of an element differed by 0.01 e in the median, and by about 0.3 e at most, in perchlorates, where our DFT code's match a calculation with all the electrons."}, "notes": ["Sites are numbered by element in the order of the structure's list, and are given only where an element's atoms differ by 0.05 e or more.", "A Bader charge is not an oxidation state: in a salt it's usually smaller, and in an alloy it also counts how the atoms share the space.", "Our own script averages the atoms' charges, and gives any maximum of the density on a bond between two like atoms of a non-metal or metalloid to those atoms.", "Electrons between the atoms, as in an electride, count as an atom's unless the density has a maximum there.", "The values leave out spin–orbit coupling."], "structure": {"cell": {"a": 4.345, "b": 16.029, "c": 6.758}, "sites": [["Sr", "4c", 0, 0.3775, 0.25], ["Pt", "4c", 0, 0.7195, 0.25], ["Ga", "4a", 0, 0, 0], ["Ga", "4c", 0, 0.5656, 0.25], ["Ga", "8f", 0, 0.1834, 0.0526]], "relaxed_in": "r²SCAN", "starting_structure": "a calculated one from the Alexandria database"}, "values": {"mean_charges_e": {"Sr": 1.32, "Pt": -1.48, "Ga": 0.04}, "charges_of_unlike_sites_e": {"Ga1": -0.34, "Ga2": 0.0, "Ga3": 0.25}, "mean_basin_volumes_Å3": {"Sr": 17.7, "Pt": 24.0, "Ga": 19.0}}, "ground_state": {"method": "r²SCAN", "program": "our DFT code", "energy_above_hull_meV_per_atom": 79, "magnetic_order": "none"}, "run_times": {"this_property": ["Our DFT code, r²SCAN single point with Bader charges (12 atoms, 360 k-points): 45 s on 4 vCPUs (AMD EPYC)."]}}